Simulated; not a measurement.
{"formula": "FeCoPd4", "space_group": "P4/mmm", "property": "magnetocrystalline anisotropy and orbital moments", "method": {"name": "r²SCAN with spin–orbit coupling, in the projected form, by second variation, summed by tetrahedra", "program": "dft", "known_error": "On 20 ferromagnetic metals in our tests, given their measured structures and orders, it had the measured easy direction for 16 and the anisotropy constant within a factor of two for 10, but another order can reverse its sign. r²SCAN has no unique form for spins that can tilt. On 60 random magnets with small cells, in the DFT code but with smearing, older PAW data and coarser k-meshes, the spin–orbit part in its multicollinear form, which we trust less, differed from the projected form's by a median of 21%, and had the other sign for 6. In the projected form, second variation came within 10% of self-consistent runs for 56 of the 58 of those that had both."}, "notes": ["Spin–orbit coupling is added to the collinear state by second variation. In r²SCAN the spin moments within atomic spheres are Fe 3.32, Co 2.23, Pd1 0.29, Pd2 0.32 μB. The magnetic atoms are taken to be those of Fe and Co.", "The anisotropy field is 2K/M, the magnetic hardness is √(K/μ₀M²), and the bound on the energy product is for a coercivity as large as that field.", "The anisotropy is for 0 K, and includes the dipolar energy. We haven't tested the orbital moments against measurements.", "An element's sites are numbered as they come in the structure.", "The remaining notes are on the crystal's structure and ground state.", "r²SCAN puts the magnetic metals Cr, Fe and Co too low in energy beside many of their compounds, so one that has been made can seem unstable, most of all where that element is among its competing phases.", "r²SCAN can give a metal moments that are too large, or that the real one lacks, and can choose the wrong order."], "structure": {"cell": {"a": 2.724, "c": 11.3}, "sites": [["Fe", "1a", 0, 0, 0], ["Co", "1d", 0.5, 0.5, 0.5], ["Pd", "2g", 0, 0, 0.3427], ["Pd", "2h", 0.5, 0.5, 0.1591]], "relaxed_in": "r²SCAN", "starting_structure": "a calculated one from the Alexandria database"}, "values": {"anisotropy_constant_MJ_per_m3": 1.02, "anisotropy_energy_meV_per_magnetic_atom": 0.27, "easy_axis": "c", "direction_is_clear_of_the_k_point_error": true, "anisotropy_field_T": 2.8, "magnetic_hardness_parameter": 1.25, "bound_on_the_energy_product_kJ_per_m3": 162, "spin_magnetisation_T": 0.9, "orbital_moments_μB": {"spins along c": {"Fe": 0.056, "Co": 0.111, "Pd1": 0.03, "Pd2": 0.028}, "spins along a": {"Fe": 0.051, "Co": 0.082, "Pd1": 0.024, "Pd2": 0.032}}}, "ground_state": {"method": "r²SCAN", "program": "dft", "energy_above_hull_meV_per_atom": 30, "magnetic_order": "ferromagnetic"}, "notes_on_the_results": {"notes": ["The easy axis is c. Spins at right angles to it, along a, cost 0.267 meV per magnetic atom more, so K = 1.02 MJ/m³, to within about 0.07 from the k-points and how they are summed.", "In meV per magnetic atom, the energy along a less that along c is made of +0.308 from spin–orbit coupling in second variation with smearing, +0.022 from removing the smearing and −0.063 from the dipolar fields between the atoms (without a sample's shape). Half the change in each element's spin–orbit energy is Fe −0.005, Co +0.159, Pd +0.142. That splits what two elements cause together equally between them, and would add up to the first part if second order were exact.", "Orbital moments are means over a site's atoms, projected on orthogonalised (Löwdin) atomic orbitals, in second variation, and positive where parallel to the atom's spin.", "The dipolar part is summed over the spin density of the run without spin–orbit coupling. It leaves out each atom's field on itself, taking an atom to be all the points that lie nearest to it. With touching spheres as the atoms, it would be −0.062 meV per magnetic atom, in place of −0.063.", "In its projected form, r²SCAN sees the spin density only along the direction that is being tested, so a tilt of the spins away from that direction has no exchange field.", "By the DFT code's own check, the state without spin–orbit coupling may be unstable. No lower one was sought, and it could have another anisotropy.", "The finest k-mesh has 5,184 points. The directions' energies are summed on it by tetrahedra, which have no smearing but converge more slowly with the k-mesh. The density, the spin and orbital moments and the elements' shares have a Gaussian smearing of 0.1 eV. The PAW data and the cutoff, of 561 eV, are the defaults of the DFT code."]}, "run_times": {"this_property": ["r²SCAN single point (6 atoms, 648 k-points, spin-polarised): 18 s on 4 vCPUs (Intel Xeon).", "NumPy and SciPy, dipolar sum over the spin density: 2 s on 4 vCPUs (Intel Xeon).", "r²SCAN single point with force-theorem magnetic anisotropy, continued from the converged state (6 atoms, 648 k-points, 5,184-point k-mesh for the non-self-consistent bands, spin-polarised): 2.0 min on 4 vCPUs (Intel Xeon).", "Together these used 9.3 vCPU-minutes."]}}